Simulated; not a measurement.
{"formula": "Y3In3ZrSe8", "space_group": "R-3m", "property": "Seebeck coefficient against doping and temperature", "of": {"carriers": "holes"}, "method": {"name": "Boltzmann equation at a constant relaxation time, on HSE06's bands with spin–orbit coupling, as our own script fitted them to its levels and r²SCAN's", "program": "The DFT code and BoltzTraP2 26.3.1", "known_error": "In our tests on 16 doped crystals with gaps under 1 eV in r²SCAN, it missed 66 measured coefficients by 20 μV/K in the median, and nine in ten by under 70."}, "notes": ["BoltzTraP2 interpolated the bands from 87 k-points that symmetry leaves distinct, and misses further points near the edges by about 1 meV.", "The undoped values hang on the gap, and the coefficient above all on the assumption that electrons and holes have the same relaxation time. At 300 K they hold only for a perfect crystal, since a real one's defects can outnumber so few carriers.", "Each mass is that of one parabolic band with as many holes and the same conductivity or Seebeck coefficient. Those are of the holes alone, and count the undoped crystal's own among them.", "The values without an axis are for grains of all orientations side by side.", "While one sign of carrier conducts, the coefficient depends on how the relaxation time changes with energy, and not on its length. The second set of values has scattering in proportion to the density of states, which in doped crystals missed measurements by more, nearly always falling short, and sometimes had the wrong sign.", "The highest power factor is sought among the dopings of 10¹⁷ to 10²¹ per cm³ that give the coefficient the carriers' own sign, and leave the Fermi level within 0.5 eV of the gap.", "Doping only moves the Fermi level in the static crystal's bands, which is crude at 10²¹ per cm³. Phonon drag and polarons are left out, and whether the crystal can be so doped or so heated isn't calculated."], "caution": "Some of these results are doubtful; see the notes after them.", "structure": {"cell": {"a": 8.073, "c": 22.926}, "sites": [["Y", "9d", 0.5, 0, 0.5], ["In", "9e", 0.5, 0, 0], ["Zr", "3b", 0, 0, 0.5], ["Se", "6c", 0, 0, 0.2372], ["Se", "18h", 0.1591, 0.8409, 0.5689]], "relaxed_in": "r²SCAN+rVV10", "starting_structure": "a calculated one from the Alexandria database"}, "values": {"net_doping_per_cm3": [1e+18, 1e+19, 1e+20, 1e+21], "seebeck_coefficient_microvolt_per_K": {"300 K": [317, 139, 38, null], "600 K": [374, 218, 75, null], "900 K": [210, 252, 109, null]}, "seebeck_coefficient_with_scattering_by_density_of_states_microvolt_per_K": {"300 K": [267, 99, 17, null], "600 K": [345, 168, 37, null], "900 K": [289, 208, 59, null]}, "seebeck_coefficient_by_axis_microvolt_per_K": {"a": {"300 K": [318, 141, 40, null], "600 K": [336, 220, 78, null], "900 K": [60, 234, 113, null]}, "c": {"300 K": [316, 138, 37, null], "600 K": [400, 217, 73, null], "900 K": [358, 263, 106, null]}}, "conductivity_over_relaxation_time_1e18_per_ohm_m_s": {"300 K": [0.13, 1.2, 9.9, null], "600 K": [0.13, 1.1, 9.7, null], "900 K": [0.41, 1.1, 9.3, null]}, "conductivity_over_relaxation_time_by_axis_1e18_per_ohm_m_s": {"a": {"300 K": [0.073, 0.71, 6.1, null], "600 K": [0.079, 0.67, 5.9, null], "900 K": [0.3, 0.7, 5.8, null]}, "c": {"300 K": [0.23, 2.2, 18, null], "600 K": [0.23, 2.1, 17, null], "900 K": [0.62, 2.0, 16, null]}}, "undoped_seebeck_coefficient_microvolt_per_K": {"300 K": 400, "600 K": 226, "900 K": 171}, "undoped_seebeck_coefficient_with_scattering_by_density_of_states_microvolt_per_K": {"300 K": 795, "600 K": 420, "900 K": 296}, "undoped_seebeck_coefficient_by_axis_microvolt_per_K": {"a": {"300 K": -23, "600 K": -16, "900 K": -6}, "c": {"300 K": 891, "600 K": 503, "900 K": 372}}, "undoped_conductivity_over_relaxation_time_1e18_per_ohm_m_s": {"300 K": 0.00017, "600 K": 0.046, "900 K": 0.37}, "undoped_conductivity_over_relaxation_time_by_axis_1e18_per_ohm_m_s": {"a": {"300 K": 0.00014, "600 K": 0.037, "900 K": 0.29}, "c": {"300 K": 0.00024, "600 K": 0.064, "900 K": 0.51}}, "undoped_carriers_of_each_sign_per_cm3": {"300 K": 1000000000000000.0, "600 K": 3e+17, "900 K": 2.6e+18}, "fermi_level_below_the_valence_band_top_eV": {"300 K": [-0.03, 0.05, 0.27, null], "600 K": [-0.11, 0.02, 0.26, null], "900 K": [-0.14, -0.03, 0.24, null]}, "conductivity_mass_in_electron_masses": {"300 K": [0.23, 0.23, 0.28, null], "600 K": [0.24, 0.25, 0.29, null], "900 K": [0.26, 0.26, 0.3, null]}, "seebeck_mass_in_electron_masses": {"300 K": [0.25, 0.26, 0.28, null], "600 K": [0.26, 0.26, 0.28, null], "900 K": [0.27, 0.27, 0.29, null]}, "highest_power_factor_over_relaxation_time_1e10_W_per_m_K2_s": {"300 K": 2.3, "600 K": 6.4, "900 K": 11}, "doping_at_that_power_factor_per_cm3": {"300 K": 1e+19, "600 K": 3e+19, "900 K": 6e+19}, "seebeck_coefficient_at_that_power_factor_microvolt_per_K": {"300 K": 137, "600 K": 136, "900 K": 135}, "gap_of_these_bands_eV": 0.48}, "ground_state": {"method": "r²SCAN+rVV10", "program": "dft", "energy_above_hull_meV_per_atom": 34, "magnetic_order": "none"}, "notes_on_the_results": {"notes": ["The bands are r²SCAN's, corrected by a fit to HSE06's own levels at 34 k-points. Near the edges the fit misses a point that is left out of it by about 1 meV, on average.", "The bands have a gap of 0.48 eV, against a gap of 0.21 eV in r²SCAN with spin–orbit coupling. HSE06 was made self-consistent on a thin k-mesh, which can widen a narrow gap by about 0.05 eV.", "Within 0.3 eV of their top, the valence bands have maxima at the zone-boundary point k = (0, 0, 1.5) (one valley). Here k is in the reciprocal axes of the conventional cell. Valleys with a barrier of under 15 meV between them count as one.", "The undoped crystal's own electrons and holes change the coefficient by 10 μV/K or more up to 10¹⁸ per cm³ at 600 K and up to 10¹⁹ at 900 K, and the second set's often at heavier doping and lower temperature too. Those values hang on the gap, and on giving electrons and holes the same relaxation time.", "A null Seebeck coefficient at one doping is where the Fermi level would lie over 0.5 eV beyond the gap, which wasn't calculated.", "The remaining notes are on the crystal's structure and ground state.", "In r²SCAN+rVV10, a gap as narrow as this crystal's is often half the real one, or less."]}, "run_times": {"this_property": ["r²SCAN single point, 2 runs (15 atoms): 10 s (25 k-points) and 17 s (108 k-points) on 4 vCPUs (AMD EPYC).", "r²SCAN single point with band energies (15 atoms, 4×4×4 k-mesh, bands at 52 k-points): 19 s on 16 vCPUs (AMD EPYC).", "r²SCAN single point with band energies (15 atoms, 4×4×4 k-mesh, bands at 22 k-points): 27 s on 4 vCPUs (AMD EPYC).", "r²SCAN+SOC single point with band energies, 6 runs (15 atoms, 4×4×4 k-mesh): from 16 s (bands at 4 k-points) to 78 s (bands at 63 k-points) on 16 vCPUs (Intel Xeon), summing to 3.6 min.", "Gaussian-process model of a hybrid's correction to the bands, 3 runs: 1 to 2 s each on 4 vCPUs (Intel Xeon), summing to 5 s.", "HSE06+SOC single point with band energies, 3 runs (15 atoms, 2×2×2 k-mesh, light settings): from 2.9 min to 4.3 min (both of those: bands at 9 k-points) on 32 vCPUs (Intel Xeon), summing to 11 min.", "BoltzTraP2, band interpolation and Boltzmann transport (15 atoms, 8 bands, 87 irreducible k-points): 6 s on 4 vCPUs (Intel Xeon).", "BoltzTraP2, band interpolation and search for valleys (15 atoms, 8 bands, 87 irreducible k-points): 5 s on 4 vCPUs (Intel Xeon).", "Together these used 6.9 vCPU-hours."]}}